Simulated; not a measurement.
{"formula": "BaCaMgF6", "space_group": "P-31c", "property": "electric field gradients and quadrupole couplings", "method": {"name": "r²SCAN", "program": "dft", "known_error": "In our tests on 74 crystals, 83 quadrupole couplings of various elements lay typically 10% from the measured ones, and within 25% four times in five, though small ones can be far off."}, "notes": ["The gradients are for atoms at rest. Vzz is the tensor's principal value of largest size. A coupling is the size of eQVzz/h, for the isotope's tabulated quadrupole moment Q (Stone, IAEA, INDC(NDS)-0833, 2021).", "The remaining notes are on the crystal's structure and ground state.", "The gap of a halide in r²SCAN is typically 25 to 35% too narrow, by our tests."], "values": {"sites": {"Ba": {"Vzz_1e21_V_per_m2": -3.19, "asymmetry": 0.0, "isotope": "137Ba", "quadrupole_coupling_size_MHz": 18.2, "highest_NQR_line_MHz": 9.12}, "Ca": {"Vzz_1e21_V_per_m2": 2.54, "asymmetry": 0.0, "isotope": "43Ca", "quadrupole_coupling_size_MHz": 2.5, "highest_NQR_line_MHz": 0.536}, "Mg": {"Vzz_1e21_V_per_m2": 0.094, "asymmetry": 0.0, "Vzz_axis": "along c", "isotope": "25Mg", "quadrupole_coupling_size_MHz": 0.451, "highest_NQR_line_MHz": 0.135}, "F": {"Vzz_1e21_V_per_m2": 2.07, "asymmetry": 0.64}}}, "structure": {"cell": {"a": 5.649, "c": 10.852}, "sites": [["Ba", "2b", 0, 0, 0], ["Ca", "2c", "1/3", "2/3", 0.25], ["Mg", "2d", "2/3", "1/3", 0.25], ["F", "12i", 0.0322, 0.3843, 0.6464]], "relaxed_in": "r²SCAN", "starting_structure": "a calculated one from the Alexandria database"}, "ground_state": {"method": "r²SCAN", "program": "dft", "energy_above_hull_meV_per_atom": 76, "magnetic_order": "none"}, "run_times": {"this_property": ["r²SCAN single point with electric field gradients (18 atoms, 196 k-points): 14 s on 4 vCPUs (AMD EPYC)."]}}